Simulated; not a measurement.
{"material": "amorphous SiO₂/largely crystalline HfO₂ with an oxide layer of Sc", "family": "dipole layers between amorphous silica and largely crystalline hafnia", "design": {"dopant": "Sc", "codopant": null, "share": 50}, "added_cations_1e14_per_cm2": {"Sc": 7.26}, "method": "Learned potentials made this structure. NEP89 quenched the two films, and PET-MAD relaxed them, and then, with every mass set to 25 u, melted the middle of the stack at 5000 K, held it at 3200 K for 4.5 ps, cooled it to 1400 K in 9 ps and then to 100 K, and relaxed it. r²SCAN at 500 eV (PAW, Γ point, dipole correction) then relaxed it for up to 12 steps, towards 0.12 eV/Å. Atoms tagged 0 stayed where the potentials put them, and those tagged 2 moved as one body. The undoped stacks' and crystalline oxides' values were calculated beforehand in the DFT code, with the same PAW files. A threshold shift is the vacuum step of a blank, which is the same stack with a layer of HfO₂, less this stack's.", "check_against_measurements": "This method missed its check: for six elements, differences between mean shifts were 0.32 V off, where 0.25 was allowed and predicting no change gives 0.44. That supports a large change's direction, and not its size. The other quantities are unchecked. Measured with Sc alone, in other stacks: −0.05 V for a whole film of its oxide, with fixed charge taken out (Adachi et al., ECS Transactions 11(4), 157, 2007).", "limits": "There is no silicon channel, gate metal or fixed charge, and the layer was put at the interface by hand. The potentials have no explicit long-range electrostatics. PET-MAD's energies favour large dipoles more than r²SCAN's do, so it probably exaggerates differences between layers. The slab's free faces can set its gap. The melt's height is fixed by an assumed volume for each oxide, which the added thickness mostly repeats.", "note": "This is one small glass. Its step scatters from glass to glass by 0.6 to 1.2 V, depending on the layer, so only the mean of many is a prediction. A state's shares are as the DFT code divides it among the atoms, and another division would give other shares.", "zero_of_the_shifts": "The blank only adds HfO₂ to HfO₂, which should shift nothing, yet its vacuum step lies 0.26 ± 0.05 V from that of the stack with no layer, for an unknown cause. So the zero of these shifts is unsure by about that much, and those from the blank were mostly more negative than the measured ones. This layer's mean shift is negative from the blank and positive from the stack with no layer, so the calculation doesn't show which way it moves a threshold.", "threshold_shift_of_all_cells_V": {"mean": -0.062, "standard_error": 0.065, "cells": 127, "mean_from_the_stack_with_no_layer": 0.209}, "r2SCAN": {"vacuum_step_hafnia_less_silica_eV": -1.618, "slab_gap_eV": 4.138, "highest_filled_state_shares": {"O": 0.94, "Si": 0.02, "Hf": 0.0, "Sc": 0.04}, "lowest_empty_state_shares": {"O": 0.42, "Si": 0.0, "Hf": 0.57, "Sc": 0.01}, "threshold_shift_V": -0.077, "largest_force_left_eV_per_angstrom": 0.08, "dopants": {"Sc": {"effective_coordination_number": 4.84, "oxygen_bond_angstrom": 2.089, "share_of_its_oxygens_on_Si": 0.62, "share_of_its_oxygens_on_Hf": 0.41}}, "Si_O_Si_bridges": 38, "oxygens_on_one_Si": 20, "O_O_bonds": 0}, "structure_from_the_learned_potentials": {"cell_angstrom": [10.5, 10.5, 29.0], "elements": "O O O O O Si Si O O O O O O O Si O O Si O O O Si Si Si Si O O Si O O O Si O Si O O O O O O O Si O O O Si O Si O O Si Si O O Si O Si O O Si Si O O O Si O Si O O Si O Si O O O O Hf Hf O Hf Hf O O O O O O O O Hf O O Hf Hf O Hf O Hf Hf O O O Hf O Hf Hf O Hf O Hf O O O O Hf O Hf Hf O Hf O Hf O Hf O O O O O O O O O O O O O O O Hf Hf Hf O O Sc O O O O Sc O O O O Sc Sc O Sc O Sc Sc O Sc O", "tags": "00010000110000011110000101110100111110010010011010111110110100111001111021121221221111122221212221111121122211212212122211121112221211222121211211111111111111111111", "positions_angstrom": [[8.595, 2.858, 5.403], [7.49, 2.323, 7.713], [4.572, 2.184, 7.998], [3.66, 5.316, 9.996], [8.938, 7.068, 8.655], [7.246, 3.088, 6.304], [4.482, 1.883, 6.408], [7.182, 4.684, 6.587], [6.981, 3.95, 10.8], [6.184, 0.533, 9.68], [0.291, 10.341, 8.068], [3.583, 8.041, 5.951], [9.866, 8.601, 6.362], [5.073, 6.066, 6.515], [10.054, 2.414, 6.005], [0.386, 5.93, 12.784], [2.728, 6.471, 12.033], [4.855, 1.41, 9.484], [6.984, 1.774, 12.391], [5.875, 2.416, 5.724], [7.478, 7.368, 6.553], [3.532, 6.531, 6.555], [8.811, 2.454, 8.635], [4.009, 6.598, 10.946], [6.568, 6.095, 7.09], [8.974, 3.891, 9.338], [1.682, 9.394, 10.534], [6.739, 9.39, 13.966], [2.935, 6.519, 8.076], [0.341, 3.27, 14.261], [10.207, 0.818, 5.667], [3.209, 9.513, 6.539], [2.574, 4.315, 14.967], [9.92, 8.026, 16.001], [7.863, 7.618, 18.5], [5.736, 9.702, 12.745], [9.012, 1.173, 9.583], [2.65, 5.409, 5.742], [6.499, 6.269, 8.711], [4.867, 2.529, 10.694], [4.184, 0.282, 6.163], [2.167, 3.931, 6.283], [1.164, 5.367, 10.147], [8.343, 9.506, 8.18], [10.048, 2.59, 7.615], [7.685, 6.893, 9.699], [8.221, 3.325, 14.506], [9.527, 10.202, 9.077], [8.467, 5.989, 10.89], [0.786, 3.398, 5.579], [1.902, 3.358, 13.854], [5.89, 5.534, 13.041], [9.674, 9.495, 10.511], [7.208, 2.268, 16.565], [1.478, 5.34, 11.775], [2.064, 4.099, 7.917], [3.109, 9.416, 9.763], [3.95, 8.106, 10.334], [1.741, 9.798, 5.943], [8.547, 4.331, 10.814], [8.673, 8.107, 7.386], [3.147, 9.31, 8.141], [0.18, 8.354, 12.55], [7.417, 5.827, 13.511], [0.439, 9.618, 11.571], [3.262, 2.797, 5.878], [2.335, 5.307, 8.988], [7.169, 8.179, 10.449], [8.076, 8.833, 13.192], [6.101, 2.925, 11.644], [0.312, 0.507, 12.436], [0.245, 10.005, 6.478], [3.83, 2.748, 23.53], [2.397, 2.504, 19.63], [9.734, 1.256, 17.688], [1.389, 2.747, 23.591], [8.276, 0.541, 16.449], [2.538, 4.496, 23.165], [9.038, 7.996, 21.576], [9.597, 7.986, 19.288], [10.45, 6.246, 22.066], [9.079, 9.751, 23.526], [4.681, 6.087, 19.922], [7.323, 3.966, 18.947], [6.306, 5.054, 16.381], [4.62, 1.608, 17.682], [1.573, 2.309, 17.092], [9.078, 2.75, 23.529], [6.637, 2.748, 23.584], [2.537, 0.996, 23.164], [6.318, 0.999, 21.765], [5.637, 3.861, 12.949], [7.784, 4.498, 23.158], [3.49, 4.188, 19.594], [1.389, 9.744, 23.589], [10.452, 2.748, 22.06], [9.041, 1.004, 21.573], [5.962, 3.369, 17.63], [0.681, 1.152, 19.054], [2.315, 7.682, 18.762], [9.39, 6.758, 15.128], [2.356, 0.018, 18.679], [2.538, 7.995, 23.166], [7.054, 0.367, 14.72], [9.186, 4.368, 19.211], [5.2, 6.248, 22.056], [6.314, 4.499, 21.767], [7.785, 7.997, 23.158], [9.434, 3.602, 11.895], [2.376, 8.483, 16.911], [3.79, 0.999, 21.579], [6.276, 8.41, 15.173], [6.638, 6.249, 23.582], [3.831, 9.751, 23.536], [6.591, 8.453, 17.136], [3.789, 8.002, 21.579], [4.066, 7.904, 19.488], [7.787, 0.999, 23.156], [1.066, 0.997, 21.775], [10.453, 9.746, 22.06], [4.035, 4.474, 17.712], [3.913, 0.97, 19.441], [10.282, 2.837, 19.871], [5.2, 2.748, 22.057], [9.465, 4.362, 17.156], [4.884, 9.75, 19.948], [4.97, 2.903, 19.842], [1.064, 4.499, 21.779], [1.391, 6.246, 23.597], [3.834, 6.248, 23.533], [4.845, 6.009, 14.142], [6.639, 9.749, 23.584], [10.379, 9.823, 19.826], [10.113, 6.144, 19.851], [9.035, 4.504, 21.574], [3.787, 4.502, 21.576], [9.079, 6.247, 23.538], [2.499, 1.854, 14.186], [1.066, 7.992, 21.777], [3.241, 1.759, 16.193], [5.2, 9.749, 22.061], [4.099, 5.272, 15.762], [9.858, 1.034, 15.068], [6.316, 7.999, 21.767], [1.799, 7.557, 13.684], [4.809, 3.025, 15.553], [5.419, 6.267, 11.665], [0.757, 8.682, 15.292], [3.649, 0.42, 9.975], [9.035, 7.088, 12.903], [6.879, 10.242, 17.654], [2.478, 9.258, 13.361], [4.59, 8.237, 17.547], [0.118, 7.828, 17.478], [1.372, 0.028, 14.249], [10.349, 2.745, 16.218], [2.758, 10.325, 15.99], [9.426, 2.164, 13.233], [2.051, 3.908, 12.33], [6.883, 9.96, 11.187], [8.136, 5.062, 15.484], [8.684, 9.024, 16.247], [6.463, 2.352, 14.5], [2.823, 6.957, 15.748]]}, "structure_after_r2SCAN": {"cell_angstrom": [10.5, 10.5, 29.0], "elements": "O O O O O Si Si O O O O O O O Si O O Si O O O Si Si Si Si O O Si O O O Si O Si O O O O O O O Si O O O Si O Si O O Si Si O O Si O Si O O Si Si O O O Si O Si O O Si O Si O O O O Hf Hf O Hf Hf O O O O O O O O Hf O O Hf Hf O Hf O Hf Hf O O O Hf O Hf Hf O Hf O Hf O O O O Hf O Hf Hf O Hf O Hf O Hf O O O O O O O O O O O O O O O Hf Hf Hf O O Sc O O O O Sc O O O O Sc Sc O Sc O Sc Sc O Sc O", "tags": "00010000110000011110000101110100111110010010011010111110110100111001111021121221221111122221212221111121122211212212122211121112221211222121211211111111111111111111", "positions_angstrom": [[8.595, 2.858, 5.403], [7.49, 2.323, 7.713], [4.572, 2.184, 7.998], [3.635, 5.3, 10.006], [8.938, 7.068, 8.655], [7.246, 3.088, 6.304], [4.482, 1.883, 6.408], [7.182, 4.684, 6.587], [6.917, 3.932, 10.724], [6.145, 0.536, 9.655], [0.291, 10.341, 8.068], [3.583, 8.041, 5.951], [9.866, 8.601, 6.362], [5.073, 6.066, 6.515], [10.054, 2.414, 6.005], [0.281, 5.924, 12.735], [2.641, 6.446, 12.018], [4.805, 1.396, 9.471], [6.961, 1.774, 12.348], [5.875, 2.416, 5.724], [7.478, 7.368, 6.553], [3.532, 6.531, 6.555], [8.811, 2.454, 8.635], [3.933, 6.6, 10.951], [6.568, 6.095, 7.09], [8.96, 3.902, 9.321], [1.616, 9.382, 10.518], [6.525, 9.361, 13.885], [2.935, 6.519, 8.076], [0.139, 3.227, 14.202], [10.207, 0.818, 5.667], [3.209, 9.513, 6.539], [2.361, 4.32, 14.871], [9.697, 8.004, 15.922], [7.603, 7.505, 18.363], [5.561, 9.692, 12.639], [9.012, 1.174, 9.583], [2.65, 5.409, 5.742], [6.499, 6.269, 8.711], [4.804, 2.51, 10.681], [4.184, 0.282, 6.163], [2.167, 3.931, 6.283], [1.128, 5.399, 10.101], [8.343, 9.506, 8.18], [10.048, 2.59, 7.615], [7.669, 6.905, 9.681], [8.036, 3.301, 14.502], [9.527, 10.202, 9.077], [8.398, 5.984, 10.885], [0.786, 3.398, 5.579], [1.691, 3.336, 13.781], [5.761, 5.508, 13.023], [9.62, 9.458, 10.484], [6.954, 2.208, 16.505], [1.378, 5.335, 11.732], [2.064, 4.099, 7.917], [3.052, 9.416, 9.761], [3.875, 8.099, 10.336], [1.741, 9.798, 5.943], [8.478, 4.332, 10.78], [8.673, 8.107, 7.386], [3.147, 9.31, 8.141], [0.026, 8.34, 12.53], [7.272, 5.814, 13.506], [0.368, 9.589, 11.554], [3.262, 2.797, 5.878], [2.335, 5.307, 8.988], [7.133, 8.177, 10.427], [7.892, 8.827, 13.147], [6.056, 2.912, 11.591], [0.166, 0.486, 12.392], [0.245, 10.005, 6.478], [3.457, 2.661, 23.423], [2.067, 2.401, 19.535], [9.492, 1.182, 17.594], [1.015, 2.66, 23.484], [8.015, 0.478, 16.386], [2.164, 4.41, 23.058], [8.664, 7.91, 21.469], [9.303, 7.9, 19.191], [10.076, 6.159, 21.959], [8.705, 9.665, 23.419], [4.348, 5.976, 19.821], [7.018, 3.867, 18.889], [6.071, 5.001, 16.341], [4.345, 1.532, 17.599], [1.329, 2.289, 16.969], [8.704, 2.664, 23.422], [6.263, 2.662, 23.476], [2.163, 0.91, 23.057], [5.944, 0.912, 21.658], [5.564, 3.836, 12.89], [7.41, 4.411, 23.05], [3.161, 4.091, 19.486], [1.015, 9.658, 23.482], [10.078, 2.662, 21.953], [8.667, 0.918, 21.466], [5.68, 3.297, 17.556], [0.376, 1.063, 18.999], [2.037, 7.619, 18.673], [9.218, 6.723, 15.056], [2.04, -0.078, 18.556], [2.164, 7.908, 23.059], [6.806, 0.332, 14.655], [8.869, 4.294, 19.133], [4.826, 6.162, 21.949], [5.94, 4.412, 21.659], [7.411, 7.911, 23.051], [9.321, 3.606, 11.888], [2.092, 8.471, 16.841], [3.416, 0.912, 21.472], [6.024, 8.37, 15.066], [6.264, 6.162, 23.475], [3.457, 9.664, 23.429], [6.321, 8.377, 17.026], [3.415, 7.916, 21.472], [3.78, 7.804, 19.383], [7.413, 0.912, 23.049], [0.692, 0.911, 21.668], [10.079, 9.659, 21.952], [3.747, 4.387, 17.619], [3.592, 0.881, 19.33], [9.946, 2.758, 19.774], [4.826, 2.662, 21.95], [9.194, 4.313, 17.103], [4.548, 9.669, 19.85], [4.631, 2.816, 19.755], [0.69, 4.412, 21.672], [1.017, 6.159, 23.49], [3.46, 6.162, 23.426], [4.67, 5.93, 14.098], [6.265, 9.662, 23.477], [10.05, 9.746, 19.739], [9.801, 6.062, 19.762], [8.662, 4.418, 21.467], [3.413, 4.416, 21.469], [8.705, 6.161, 23.43], [2.294, 1.834, 14.101], [0.692, 7.906, 21.67], [2.999, 1.733, 16.094], [4.826, 9.663, 21.953], [3.862, 5.258, 15.71], [9.582, 1.003, 14.988], [5.942, 7.913, 21.66], [1.659, 7.522, 13.645], [4.59, 2.987, 15.472], [5.347, 6.285, 11.662], [0.537, 8.673, 15.237], [3.596, 0.417, 9.972], [8.892, 7.078, 12.872], [6.603, 10.155, 17.556], [2.275, 9.251, 13.292], [4.341, 8.139, 17.46], [-0.133, 7.797, 17.405], [1.155, 0.005, 14.19], [10.085, 2.7, 16.13], [2.528, 10.299, 15.916], [9.186, 2.127, 13.173], [1.888, 3.873, 12.256], [6.816, 9.947, 11.161], [7.922, 5.038, 15.46], [8.44, 8.976, 16.151], [6.265, 2.33, 14.47], [2.589, 6.959, 15.661]]}, "run_times": ["melt and quench of 2 cells with the learned potential PET-MAD, 64 runs (164 atoms): 3,988 to 5,623 s each on 4 vCPUs (AMD EPYC).", "r²SCAN relaxation, 127 runs (164 atoms): 100 to 1,087 s each on 16 vCPUs (AMD EPYC, Intel Xeon).", "HSE06 single point, 4 runs (164 atoms): 388 to 533 s each on 16 vCPUs (AMD EPYC)."]}